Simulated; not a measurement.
{"formula": "Li6CdIn", "space_group": "Amm2", "property": "plasma frequency and Fermi velocity", "method": {"name": "r²SCAN", "program": "The DFT code and BoltzTraP2 26.3.1", "known_error": "In our tests on 28 metals, its plasma frequencies missed the measured ones by 13% in the median and were mostly too high, most of all in the magnets Fe and FeSn, at 1.7 and 2.6 times the measured."}, "notes": ["BoltzTraP2 interpolated the bands from 1628 irreducible k-points. The sums over the Fermi surface are at 300 K, without spin–orbit coupling. The plasma frequency is Drude's, unscreened. All electrons are taken to have one mean free path λ, which isn't calculated. Correlations that make electrons heavier are left out."], "values": {"plasma_frequency_eV": 4.69, "rms_fermi_velocity_1e5_m_per_s": 7.28, "resistivity_times_mean_free_path_1e-16_ohm_m2": 17.1, "lowest_plasma_frequency_eV": 3.99, "highest_plasma_frequency_eV": 5.25, "resistivity_times_mean_free_path_along_best_axis_1e-16_ohm_m2": 13.8, "resistivity_times_mean_free_path_along_worst_axis_1e-16_ohm_m2": 23.6}, "structure": {"cell": {"a": 4.724, "b": 6.534, "c": 9.474}, "sites": [["Li", "2a", 0, 0, 0], ["Li", "2b", 0.5, 0, 0.3071], ["Li", "4d", 0, 0.2386, 0.2776], ["Li", "4e", 0.5, 0.2428, 0.0381], ["Cd", "2a", 0, 0, 0.5406], ["In", "2b", 0.5, 0, 0.7801]], "relaxed_in": "r²SCAN", "starting_structure": "a calculated one from the Alexandria database"}, "ground_state": {"method": "r²SCAN", "program": "dft", "energy_above_hull_meV_per_atom": 13, "magnetic_order": "none"}, "notes_on_the_results": {"notes": ["The plasma frequency is 5.25 eV along a, 4.74 along b and 3.99 along c, with a root mean square of 4.69. On their own k-mesh, these sums have 0.29 states per eV and atom at the Fermi level.", "The resistivity times λ is 13.8 × 10⁻¹⁶ Ω m² along a, 16.6 along b and 23.6 along c, with a harmonic mean of 17.1."]}, "run_times": {"this_property": ["r²SCAN single point with band energies (8 atoms, 288 k-points, bands at 96 k-points): 28 s on 4 vCPUs (Intel Xeon).", "r²SCAN single point with band energies, 6 runs (8 atoms, 288 k-points): from 11 s (bands at 234 k-points) to 30 s (bands at 1,628 k-points) on 16 vCPUs (Intel Xeon), summing to 2.1 min.", "BoltzTraP2, band interpolation and Boltzmann transport, 4 runs (8 atoms, 5 bands): from 9 s (96 irreducible k-points) to 18 s (1,628 irreducible k-points) on 4 vCPUs (AMD EPYC), summing to 50 s.", "Together these used 39 vCPU-minutes."]}}